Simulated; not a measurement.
{"formula": "MnVO4", "space_group": "Imma", "property": "effective masses", "method": {"name": "r²SCAN+U without spin–orbit coupling or phonons, as the bare bands' conductivity masses, averaged over each edge's carriers at 300 K", "program": "The DFT code and BoltzTraP2 26.3.1"}, "notes": ["A carrier's mass is the harmonic mean over directions.", "The distance to the next band is the least at one k-point, among the states within 0.1 eV of the edge.", "The masses are averaged over magnetic domains.", "The moments are held in their order, which a real crystal may have lost at 300 K. Another order, even of nearly the same energy, can halve or double a heavy mass.", "These masses can depend strongly on the U, and with the same U two codes differed by a quarter in one of our tests. Real carriers in such a crystal may hop as small polarons, which are left out.", "The remaining notes are on the crystal's structure and ground state.", "In our tests on oxides, the gap in r²SCAN with a U missed measured ones by 0.5 eV on average, and was about as often too wide as too narrow.", "r²SCAN+U can choose the wrong magnetic order, or give one to a crystal that really has none."], "caution": "Some of these results are doubtful; see the notes after them.", "values": {"electron_mass_mₑ": 1.6, "electron_masses_by_direction_mₑ": {"along b": 0.63, "along a": 6.7, "along c": 10}, "electron_density_of_states_mass_mₑ": 3.9, "effective_density_of_conduction_states_at_300_K_per_cm3": 1.9e+20, "distance_to_the_next_conduction_band_of_its_spin_eV": 0.19, "hole_mass_mₑ": 4.8, "hole_masses_by_direction_mₑ": {"along c": 3.4, "along a": 3.7, "along b": 19}, "hole_density_of_states_mass_mₑ": 9.8, "effective_density_of_valence_states_at_300_K_per_cm3": 7.7e+20, "distance_to_the_next_valence_band_of_its_spin_eV": 0.0}, "structure": {"cell": {"a": 5.784, "b": 6.201, "c": 7.059}, "sites": [["Mn", "4c", 0.25, 0.25, 0.25], ["V", "4e", 0, 0.25, 0.7086], ["O", "8h", 0, 0.0487, 0.2395], ["O", "8i", 0.2338, 0.25, 0.5681]], "relaxed_in": "r²SCAN+U (U = 1.7 eV on Mn and 1 eV on V)", "starting_structure": "a calculated one from the Materials Project"}, "ground_state": {"method": "r²SCAN+U", "program": "dft", "energy_above_hull_meV_per_atom": 5, "magnetic_order": "antiferromagnetic"}, "notes_on_the_results": {"notes": ["The gap of these bands, 1.58 eV, is well under HSE06's, 2.82, but HSE06 can overstate the gaps of such compounds, so either may be the nearer.", "The magnetic cell is twice as large as the crystal's primitive cell. That folds the bands, so the next band can be the same one, brought from another wavevector."], "on_the_method": {"known_error": "We have no test on magnets or on bands as narrow as its holes', whose masses depend strongly on the functional and the U, and whose real carriers often hop as small polarons."}}, "run_times": {"this_property": ["r²SCAN+U single point with band energies, 6 runs (24 atoms, 144 k-points, spin-polarised): from 19 s (bands at 1 k-point) to 71 s (bands at 298 k-points) on 16 vCPUs (AMD EPYC), summing to 4.9 min.", "BoltzTraP2, band interpolation and Boltzmann transport (24 atoms, 16 bands, 596 irreducible k-points): 12 s on 4 vCPUs (AMD EPYC).", "Together these used 79 vCPU-minutes."]}}